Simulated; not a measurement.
{"formula": "SmAu2Si2", "space_group": "I4/mmm", "property": "orbital make-up of the electronic states", "method": {"name": "r²SCAN, with Löwdin's projections of the states", "program": "our DFT code", "known_error": "In our tests on 61 crystals, our DFT code and VASP agreed within 0.05 eV on a centre and 1 point on a share nine times in ten, but another choice of orbitals often changes a share by 10 to 60% of itself, and typically moves a centre by 0.1 eV, or by 0.3 for an early metal's d and 0.7 for a metal's p."}, "notes": ["Our DFT code projects the states on free atoms' orbitals, made orthogonal by Löwdin's method, and our own script averages over energy, so counts and shares are approximate.", "A shell's centre is the mean energy of the middle 80% of its filled states, over all its element's atoms, and its marks are the means around their 10% and 90% points. Its count includes its share of the bonds, so a formally empty shell has one too.", "Energies are from the Fermi level, and states are counted down to −12 eV, or −17 for Sm 5d and Si 3p. A shell may have gaps between its marks, so its centre is a mean and needn't be a level. Weight in a distant band can pull a mark far out, and the centre too.", "Densities of states are of both spins, and are converged to about 5%, except beside narrow peaks and in dips. Those at the Fermi level are averaged over about 0.1 eV, so beside a steep edge they take in its tail.", "The rest of the states lies in shells that aren't named, such as most elements' outer s, or in no orbital, as between the atoms. Most metals' empty p shells aren't projected on, so their neighbours' counts and shares take in part of that weight.", "The d shell of Sm is wide enough to take in part of the neighbours' states, so its weight in the filled states and at the Fermi level can be too high.", "These states are calculated without spin–orbit coupling, which would split Au 5d.", "The remaining notes are on the crystal's structure and ground state.", "Sm is calculated as trivalent, with its 4f electrons held in the core, so their moment and levels are left out. Its PAW file is pslibrary's, regenerated with an added f projector that was set by agreement with VASP.", "The ground state's values with spin–orbit coupling are our DFT code's without it, plus the changes that VASP finds in r²SCAN, since our DFT code can't add it with our PAW files that hold 4f electrons in the core."], "values": {"filled_shells": {"Sm 5d": {"electrons_per_atom": 2.3, "centre_eV": -3.0, "lower_mark_eV": -8.3, "upper_mark_eV": -0.5}, "Au 5d": {"electrons_per_atom": 9.6, "centre_eV": -5.8, "lower_mark_eV": -7.4, "upper_mark_eV": -3.6}, "Si 3p": {"electrons_per_atom": 3.1, "centre_eV": -4.26, "lower_mark_eV": -7.9, "upper_mark_eV": -1.1}}, "states_at_the_fermi_level_per_eV_per_atom": 0.24, "mean_states_per_eV_per_atom_in_ranges_from_the_fermi_level": {"−1.5 to 0 eV": 0.32, "−0.3 to 0 eV": 0.25, "0 to 0.3 eV": 0.21, "0 to 1.5 eV": 0.28}, "shares_at_the_fermi_level_percent": {"Si 3p": 37, "Sm 5d": 33, "Au 5d": 13, "the rest": 17}, "states_at_the_fermi_level_per_eV_per_atom_of_its_element": {"Sm 5d": 0.39, "Au 5d": 0.076, "Si 3p": 0.22}}, "structure": {"cell": {"a": 4.28, "c": 10.207}, "sites": [["Sm", "2a", 0, 0, 0], ["Au", "4d", 0, 0.5, 0.25], ["Si", "4e", 0, 0, 0.3866]], "relaxed_in": "r²SCAN", "starting_structure": "a calculated one from the Materials Project"}, "ground_state": {"method": "r²SCAN", "program": "our DFT code", "energy_above_hull_meV_per_atom": 0, "magnetic_order_without_4f_moments": "none"}, "notes_on_the_results": {"notes": ["Within 1.5 eV of the Fermi level the density of states, per eV and atom and averaged over about 0.1 eV, is highest (0.47) at −1.40 eV. Within 1.5 eV of the Fermi level it is lowest (0.16) at +0.45 eV."]}, "run_times": {"this_property": ["Our DFT code, r²SCAN single point with density of states (5 atoms, 9×9×9 k-mesh, 17×17×17 k-mesh for the density of states): 28 s on 4 vCPUs (AMD EPYC)."]}}